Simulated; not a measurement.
{"series": "Ions by the loss of F from CF2Clₙ, in the gas", "what_changes": "the number of Cl ligands, n", "about": "These values are gathered from the members' own records, and the series may have further members that aren't given here. A pair of members is compared in the methods that have both. The methods disagree on it if two put it in opposite orders, each by more than any stated margin, and it's otherwise too close to tell if one is within that margin. Signs are counted likewise. A percentage is null where the mean size is within the margin. Agreement between methods doesn't show that they're right.", "quantities": [{"quantity": "the threshold at 0 K of dissociative attachment, with the electron on what is lost, in eV", "methods_and_checks": ["A threshold is the least energy that an electron has to bring for the parts at rest, with no barrier or resonance calculated, and a negative one means that the step gives out energy. Single points in PySCF, in a triple-zeta basis with diffuse functions (quadruple zeta for CCSD(T)), on ωB97X-D3(BJ) structures, with a shared spin–orbit shift and, unless the value is vertical, zero-point energy. A member may never have been made. Each ion has the lowest form that any start reached. Other isomers weren't searched for, and may lie lower. Thresholds of attachment aren't checked against measurements."], "members": [{"member": "e⁻ + CF2 → CF + F⁻", "ωB97M-V": 2.04, "PBE0-D3(BJ)": 2.02, "r²SCAN-D4": 1.99, "B2GP-PLYP-D3(BJ)": 1.84, "CCSD(T)": 1.94}, {"member": "e⁻ + CF2Cl → CFCl + F⁻", "ωB97M-V": 0.58, "PBE0-D3(BJ)": 0.95, "r²SCAN-D4": 0.96, "B2GP-PLYP-D3(BJ)": 0.65, "CCSD(T)": 0.54}, {"member": "e⁻ + CF2Cl2 → CFCl2 + F⁻", "ωB97M-V": 1.61, "PBE0-D3(BJ)": 1.51, "r²SCAN-D4": 1.46, "B2GP-PLYP-D3(BJ)": 1.42, "CCSD(T)": 1.56}], "agreement": {"margin": 0.05, "all methods": {"on_each_member's_sign": {"agree": 3, "disagree": 0}, "on_each_pair's_order": {"agree": 3, "disagree": 0}}, "PBE0-D3(BJ) against ωB97M-V": {"on_each_member's_sign": {"agree": 3, "disagree": 0}, "on_each_pair's_order": {"agree": 3, "disagree": 0}, "mean_difference": 0.0833, "mean_absolute_difference_as_percent_of_the_mean_size": 11.6, "mean_absolute_difference_in_changes_between_members_as_percent_of_their_mean_size": 32.2}, "r²SCAN-D4 against ωB97M-V": {"on_each_member's_sign": {"agree": 3, "disagree": 0}, "on_each_pair's_order": {"agree": 3, "disagree": 0}, "mean_difference": 0.06, "mean_absolute_difference_as_percent_of_the_mean_size": 13.7, "mean_absolute_difference_in_changes_between_members_as_percent_of_their_mean_size": 36.3}, "B2GP-PLYP-D3(BJ) against ωB97M-V": {"on_each_member's_sign": {"agree": 3, "disagree": 0}, "on_each_pair's_order": {"agree": 3, "disagree": 0}, "mean_difference": -0.107, "mean_absolute_difference_as_percent_of_the_mean_size": 10.9, "mean_absolute_difference_in_changes_between_members_as_percent_of_their_mean_size": 18.5}, "CCSD(T) against ωB97M-V": {"on_each_member's_sign": {"agree": 3, "disagree": 0}, "on_each_pair's_order": {"agree": 3, "disagree": 0}, "mean_difference": -0.0633, "mean_absolute_difference_as_percent_of_the_mean_size": 4.5, "mean_absolute_difference_in_changes_between_members_as_percent_of_their_mean_size": 4.1}}}, {"quantity": "the threshold at 0 K of dissociative ionisation, in eV", "methods_and_checks": ["A threshold is the least energy that an electron has to bring for the parts at rest, with no barrier or resonance calculated, and a negative one means that the step gives out energy. Single points in PySCF, in a triple-zeta basis with diffuse functions (quadruple zeta for CCSD(T)), on ωB97X-D3(BJ) structures, with a shared spin–orbit shift and, unless the value is vertical, zero-point energy. A member may never have been made. Each ion has the lowest form that any start reached. Other isomers weren't searched for, and may lie lower. The check that follows covers only the members that are marked as within it. On 16 measured thresholds of dissociative ionisation (of halomethanes, three hydrides and three carbonyls), ωB97M-V is off by a mean of 0.25 eV (2.1%), which passes the limit of 3% that was set beforehand, as do its trends."], "members": [{"member": "e⁻ + CF2 → CF⁺ + F + 2 e⁻", "note": "It's within the check.", "ωB97M-V": 14.47, "PBE0-D3(BJ)": 14.63, "r²SCAN-D4": 14.73, "B2GP-PLYP-D3(BJ)": 14.43, "CCSD(T)": 14.35}, {"member": "e⁻ + CF2Cl → CFCl⁺ + F + 2 e⁻", "ωB97M-V": 14.04, "PBE0-D3(BJ)": 14.07, "r²SCAN-D4": 14.08, "B2GP-PLYP-D3(BJ)": 13.99, "CCSD(T)": 14.05}, {"member": "e⁻ + CF2Cl2 → CFCl2⁺ + F + 2 e⁻", "note": "It's within the check.", "ωB97M-V": 13.04, "PBE0-D3(BJ)": 12.96, "r²SCAN-D4": 12.97, "B2GP-PLYP-D3(BJ)": 12.95, "CCSD(T)": 13.11}], "agreement": {"margin": 0.05, "all methods": {"on_each_member's_sign": {"agree": 3, "disagree": 0}, "on_each_pair's_order": {"agree": 3, "disagree": 0}}, "PBE0-D3(BJ) against ωB97M-V": {"on_each_member's_sign": {"agree": 3, "disagree": 0}, "on_each_pair's_order": {"agree": 3, "disagree": 0}, "mean_difference": 0.0367, "mean_absolute_difference_as_percent_of_the_mean_size": 0.6, "mean_absolute_difference_in_changes_between_members_as_percent_of_their_mean_size": 16.8}, "r²SCAN-D4 against ωB97M-V": {"on_each_member's_sign": {"agree": 3, "disagree": 0}, "on_each_pair's_order": {"agree": 3, "disagree": 0}, "mean_difference": 0.0767, "mean_absolute_difference_as_percent_of_the_mean_size": 0.9, "mean_absolute_difference_in_changes_between_members_as_percent_of_their_mean_size": 23.1}, "B2GP-PLYP-D3(BJ) against ωB97M-V": {"on_each_member's_sign": {"agree": 3, "disagree": 0}, "on_each_pair's_order": {"agree": 3, "disagree": 0}, "mean_difference": -0.06, "mean_absolute_difference_as_percent_of_the_mean_size": 0.4, "mean_absolute_difference_in_changes_between_members_as_percent_of_their_mean_size": 3.5}, "CCSD(T) against ωB97M-V": {"on_each_member's_sign": {"agree": 3, "disagree": 0}, "on_each_pair's_order": {"agree": 3, "disagree": 0}, "mean_difference": -0.0133, "mean_absolute_difference_as_percent_of_the_mean_size": 0.5, "mean_absolute_difference_in_changes_between_members_as_percent_of_their_mean_size": 13.3}}}, {"quantity": "the threshold at 0 K of dissociative attachment, with the electron on what remains, in eV", "methods_and_checks": ["A threshold is the least energy that an electron has to bring for the parts at rest, with no barrier or resonance calculated, and a negative one means that the step gives out energy. Single points in PySCF, in a triple-zeta basis with diffuse functions (quadruple zeta for CCSD(T)), on ωB97X-D3(BJ) structures, with a shared spin–orbit shift and, unless the value is vertical, zero-point energy. A member may never have been made. Each ion has the lowest form that any start reached. Other isomers weren't searched for, and may lie lower. Thresholds of attachment aren't checked against measurements."], "members": [{"member": "e⁻ + CF2 → CF⁻ + F", "ωB97M-V": 4.92, "PBE0-D3(BJ)": 4.66, "r²SCAN-D4": 4.58, "B2GP-PLYP-D3(BJ)": 4.75, "CCSD(T)": 4.86}, {"member": "e⁻ + CF2Cl → CFCl⁻ + F", "ωB97M-V": 2.93, "PBE0-D3(BJ)": 3.02, "r²SCAN-D4": 3.0, "B2GP-PLYP-D3(BJ)": 2.91, "CCSD(T)": 2.89}, {"member": "e⁻ + CF2Cl2 → CFCl2⁻ + F", "ωB97M-V": 2.88, "PBE0-D3(BJ)": 2.89, "r²SCAN-D4": 2.82, "B2GP-PLYP-D3(BJ)": 2.82, "CCSD(T)": 2.82}], "agreement": {"margin": 0.05, "all methods": {"on_each_member's_sign": {"agree": 3, "disagree": 0}, "on_each_pair's_order": {"agree": 2, "disagree": 0, "too_close_to_tell": 1}}, "PBE0-D3(BJ) against ωB97M-V": {"on_each_member's_sign": {"agree": 3, "disagree": 0}, "on_each_pair's_order": {"agree": 2, "disagree": 0, "too_close_to_tell": 1}, "mean_difference": -0.0533, "mean_absolute_difference_as_percent_of_the_mean_size": 3.4, "mean_absolute_difference_in_changes_between_members_as_percent_of_their_mean_size": 17.2}, "r²SCAN-D4 against ωB97M-V": {"on_each_member's_sign": {"agree": 3, "disagree": 0}, "on_each_pair's_order": {"agree": 2, "disagree": 0, "too_close_to_tell": 1}, "mean_difference": -0.11, "mean_absolute_difference_as_percent_of_the_mean_size": 4.4, "mean_absolute_difference_in_changes_between_members_as_percent_of_their_mean_size": 20.1}, "B2GP-PLYP-D3(BJ) against ωB97M-V": {"on_each_member's_sign": {"agree": 3, "disagree": 0}, "on_each_pair's_order": {"agree": 2, "disagree": 0, "too_close_to_tell": 1}, "mean_difference": -0.0833, "mean_absolute_difference_as_percent_of_the_mean_size": 2.3, "mean_absolute_difference_in_changes_between_members_as_percent_of_their_mean_size": 7.4}, "CCSD(T) against ωB97M-V": {"on_each_member's_sign": {"agree": 3, "disagree": 0}, "on_each_pair's_order": {"agree": 2, "disagree": 0, "too_close_to_tell": 1}, "mean_difference": -0.0533, "mean_absolute_difference_as_percent_of_the_mean_size": 1.5, "mean_absolute_difference_in_changes_between_members_as_percent_of_their_mean_size": 1.0}}}]}